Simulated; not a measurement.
{"formula": "GaTe", "space_group": "P-6m2", "property": "one free layer's structure and bands, and the energy to peel it off the crystal", "method": {"name": "r²SCAN+rVV10, with HSE06 for the gap that is marked so", "program": "dft", "known_error": "In our tests its exfoliation energies lay within the wide scatter of measurements for three crystals and 35% under the one measurement for a fourth, the gaps of 11 monolayers were on average a fifth narrower than tunnelling spectra give on a substrate (which itself narrows them), and the ionisation energies of three dichalcogenides were within 0.15 eV of the usual values on a substrate, so that with the narrow gaps their affinities came out 0.4 to 0.6 eV too large, while wide-gap BN's ionisation energy was 1.5 eV too small. Those tests were all without HSE06."}, "notes": ["Here k is in the reciprocal vectors of the layer's cell.", "The layer's other figures leave out spin–orbit coupling.", "The shortest contact between the crystal's layers is Te–Te.", "The layer was relaxed with about 14 Å of vacuum between its images, keeping its symmetry, and wasn't tested for distortions or unstable vibrations. Its cell is converged to about 0.3% by its stress, with any steps made between relaxations in fixed cells.", "The space group and the ground state are the bulk crystal's, as are the sizes of the errors in the later notes, though their warnings about the method hold for the layer too.", "The remaining notes are on the crystal's structure and ground state.", "Without spin–orbit coupling, a narrow gap in r²SCAN+rVV10 of a compound of Sb, Te, Hg or Tl can be too wide as well as too narrow."], "caution": "Some of these results are doubtful; see the notes after them.", "values": {"exfoliation_energy_meV_per_Å2": 14.8, "exfoliation_energy_meV_per_atom": 53, "layer_band_gap_eV": 1.84, "layer_gap_is_direct": false, "layer_least_direct_gap_eV": 2.38, "layer_valence_top_at": "a point near k = (0.07, 0.03)", "layer_conduction_bottom_at": "M", "layer_band_gap_hse06_eV": 2.25, "layer_band_gap_with_spin_orbit_eV": 1.71, "layer_ionisation_energy_eV": 5.53, "layer_electron_affinity_eV": 3.69, "layer_magnetic_order": "none", "layer_thickness_between_outermost_nuclei_Å": 4.95, "layer_strain_when_freed_percent": -0.2, "layer_spacing_in_the_crystal_Å": 8.46, "shortest_contact_between_layers_Å": 4.23}, "structure": {"free_layer": {"layer_group_in_its_standard_setting": "p-6m2", "cell": {"a": 4.064, "b": 4.064, "gamma": 120.0}, "columns": ["element", "x", "y", "height_Å"], "atoms": [["Ga", 0.6667, 0.3333, -1.213], ["Ga", 0.6667, 0.3333, 1.213], ["Te", 0.0, 0.0, -2.473], ["Te", 0.0, 0.0, 2.473]], "relaxed_in": "r²SCAN+rVV10"}, "bulk_crystal": {"cell": {"a": 4.071, "c": 16.916}, "sites": [["Ga", "2g", 0, 0, 0.0717], ["Ga", "2h", "1/3", "2/3", 0.4283], ["Te", "2g", 0, 0, 0.354], ["Te", "2i", "2/3", "1/3", 0.1461]], "relaxed_in": "r²SCAN+rVV10", "starting_structure": "a calculated one from the Alexandria database"}}, "ground_state": {"method": "r²SCAN+rVV10", "program": "dft", "energy_above_hull_meV_per_atom": 0, "magnetic_order": "none"}, "notes_on_the_results": {"notes": ["Where the edges lie is less sure than the gap, since other valleys may come close.", "In HSE06, by the DFT code, at the same positions and without spin–orbit coupling, the layer's gap is 2.25 eV, indirect by 0.49 eV. The crystal's gap in HSE06 is 1.08 eV.", "In the DFT code's r²SCAN+rVV10, the layer's gap is 1.71 eV with spin–orbit coupling and 1.84 eV without."]}, "run_times": {"this_property": ["r²SCAN+rVV10 single point, 5 runs: from 6 s (4 atoms, 50 k-points, cell with vacuum) to 16 s (8 atoms, 192 k-points) on 4 vCPUs (AMD EPYC), summing to 51 s.", "r²SCAN+rVV10 single point (8 atoms, 192 k-points): 15 s on 16 vCPUs (AMD EPYC).", "r²SCAN+rVV10 relaxation in a fixed cell, 6 runs (4 atoms, 64 k-points, cell with vacuum): from 10 s (2 steps) to 13 s (4 steps) on 4 vCPUs (AMD EPYC), summing to 72 s.", "r²SCAN+rVV10 single point with band energies, 4 runs (4 atoms, 36 k-points, cell with vacuum): from 12 s (bands at 47 k-points) to 13 s (bands at 38 k-points) on 4 vCPUs (AMD EPYC), summing to 50 s.", "HSE06 single point with band energies, 2 runs (bands at 1 k-point): 20 s (4 atoms, 72 k-points, cell with vacuum) and 50 s (8 atoms, 98 k-points) on 16 vCPUs (AMD EPYC).", "r²SCAN+rVV10+SOC single point with band energies (4 atoms, 50 k-points, bands at 11 k-points, cell with vacuum): 16 s on 4 vCPUs (AMD EPYC).", "r²SCAN+rVV10+SOC single point with band energies (4 atoms, 50 k-points, with a search for the band edges over many further k-points, cell with vacuum): 7 s on 16 vCPUs (AMD EPYC).", "Together these used 37 vCPU-minutes."]}}